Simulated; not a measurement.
{"formula": "RbBiMgTe3", "space_group": "P2_1/m", "property": "effective masses", "method": {"name": "r²SCAN+rVV10 without spin–orbit coupling or phonons, as the bare bands' conductivity masses, averaged over each edge's carriers at 300 K", "program": "The DFT code and BoltzTraP2 26.3.1"}, "notes": ["A carrier's mass is the harmonic mean over directions.", "The distance to the next band is the least at one k-point, among the states within 0.1 eV of the edge.", "Spin–orbit coupling on its heavy atoms can change the masses markedly.", "Coordinates of k are in the reciprocal axes of the conventional cell.", "The remaining notes are on the crystal's structure and ground state.", "Without spin–orbit coupling, the gap in r²SCAN+rVV10 of a compound of Pb, Bi or Po can be far wider than the real one, as it is in PbTe and Bi₂Te₃.", "With spin–orbit coupling a gap in r²SCAN+rVV10 is usually too narrow, so it needn't be nearer the real one than the gap without."], "caution": "Some of these results are doubtful; see the notes after them.", "values": {"electron_mass_mₑ": 0.29, "electron_masses_by_direction_mₑ": {"along b": 0.12, "at 5° from a": 0.57, "at 5° from the normal to the ab plane": 2.6}, "electron_density_of_states_mass_mₑ": 0.49, "effective_density_of_conduction_states_at_300_K_per_cm3": 8.6e+18, "conduction_bottom_at": "zone-boundary point k = (0.5, 0, 0)", "distance_to_the_next_conduction_band_eV": 0.33, "hole_mass_mₑ": 0.77, "hole_masses_by_direction_mₑ": {"along b": 0.32, "at 5° from a": 1.4, "at 5° from the normal to the ab plane": 14}, "hole_density_of_states_mass_mₑ": 2.3, "effective_density_of_valence_states_at_300_K_per_cm3": 8.5e+19, "valence_top_at": "near k = (0, 0.18, 0.5)", "distance_to_the_next_valence_band_eV": 0.19}, "structure": {"cell": {"a": 9.887, "b": 4.551, "c": 10.591, "beta": 107.21}, "sites": [["Rb", "2e", 0.2067, 0.25, 0.245], ["Bi", "2e", 0.6699, 0.25, 0.1249], ["Mg", "2e", 0.0866, 0.25, 0.6118], ["Te", "2e", 0.1117, 0.25, 0.8794], ["Te", "2e", 0.5377, 0.25, 0.8346], ["Te", "2e", 0.7931, 0.25, 0.468]], "relaxed_in": "r²SCAN+rVV10", "starting_structure": "a calculated one from the Alexandria database"}, "ground_state": {"method": "r²SCAN+rVV10", "program": "dft", "energy_above_hull_meV_per_atom": 7, "magnetic_order": "none"}, "notes_on_the_results": {"on_the_method": {"known_error": "Spin–orbit coupling takes much of this crystal's gap, so these masses can be far off, which our tests don't cover."}}, "run_times": {"this_property": ["r²SCAN+rVV10 single point with band energies, 6 runs (12 atoms, 30 k-points): from 11 s (bands at 39 k-points) to 59 s (bands at 320 k-points) on 16 vCPUs (Intel Xeon), summing to 2.9 min.", "r²SCAN+rVV10 single point with band energies (12 atoms, 30 k-points, bands at 1 k-point): 15 s on 4 vCPUs (AMD EPYC).", "BoltzTraP2, band interpolation and Boltzmann transport (12 atoms, 6 bands, 774 irreducible k-points): 25 s on 4 vCPUs (AMD EPYC).", "Together these used 49 vCPU-minutes."]}}